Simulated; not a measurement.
{"title": "On α-cristobalite SiO₂(101) with 4.9 F per nm², BF₂Cl hands one Cl to one Si atom, and leaves with one of the surface's halogen atoms", "sort": "barrier of a ligand exchange", "process": "A model of a step in thermal atomic layer etching. Materials and reagents are varied systematically, so this pair needn't be a known or workable etch.", "equation": "F* + BF₂Cl → Cl* + BF₃", "notation": "A star marks what is bound to the surface. Each gas is the one written molecule, though some would condense or form dimers, as those of Al and Ga do strongly.", "surface": "α-cristobalite SiO₂(101) with 4.9 F per nm². The reacting atom is one of the top Si atoms, chosen for its bonds to F. It starts with 3 O and 1 F as neighbours, of which 1 F is terminal. Only paths that hand the ligand to that atom were searched.", "series": [{"series": "On fluorides and fluorinated surfaces, BF₂Cl hands one Cl to a metal atom, and leaves with one of the surface's halogen atoms", "what_changes": "the surface", "here": "α-cristobalite SiO₂(101) with 4.9 F per nm²"}, {"series": "On α-cristobalite SiO₂(101) with 4.9 F per nm², a reagent hands one Cl to one Si atom, and leaves with one of the surface's halogen atoms", "what_changes": "the reagent", "here": "BF₂Cl"}, {"series": "On α-cristobalite SiO₂(101) with 4.9 F per nm², a compound of B hands one Cl to one Si atom, and leaves with one of the surface's halogen atoms", "what_changes": "the ligands that stay", "here": "BF₂Cl"}], "method": {"slab": "The slab was cut from the bulk crystal, with two sheets of tetrahedra. Its lowest layers are held at the bulk's places, and their cut bonds are capped with H. Its top was annealed with the learned potential PET-MAD-S 1.6, and r²SCAN+rVV10 then chose among several forms. For this record DFT relaxed all but the 40 held atoms of the slab's 104 (Si₃₂H₈O₅₆F₈), in a periodic cell of 12.86 by 12.86 Å at 99° (1.63 nm²) that is 25 Å high.", "dft": "Plane-wave PAW DFT, with a cutoff of 570 eV (around which the plane waves fade out), the Γ point alone, Gaussian smearing of 0.02 eV and a dipole correction. Each gas is one molecule in a box, at the same cutoff. Structures were converged on r²SCAN+rVV10's own forces, to 0.03 eV/Å unless a doubt says otherwise, by our optimiser, in which a learned potential only chooses the next point. Each energy is then a single point with a search for lower electronic states, magnetic ones included. The values in HSE06-D3(BJ), rev-vdW-DF2, RPBE and ωB97M-V are such single points on r²SCAN+rVV10's structures, and not those methods' own minima or saddles. RPBE has no dispersion term, so can put a state that dispersion binds, as it does a large adsorbed molecule, far too high.", "search": "Paths were searched with the potential PET-MAD (PET-MAD-S 1.6, learned from r²SCAN without spin), with D3(BJ) added. From 1 choice of reacting atoms it relaxed 224 poses with the bonds half made, tried to climb from 34 of them to saddles, and drove the bonds from 20 other starts, and found 28 paths, repeats included. 3 of the lowest paths were then tried in DFT. The record gives one that runs downhill from the gas if there is one, and otherwise the lowest, preferring those without side reactions. Each saddle has a negative curvature in DFT, and was followed down on both sides. A lower path, or another reaction altogether, may exist. Any barrier between the gas and the path's start wasn't searched for in DFT. Where a path's products lie above its saddle, it was ranked mostly by their energy in the potential. The potential also searched for deeper bound states, from about 30 starts in which the ligand had already passed. By the potential, none was deep enough for its rise to the products to exceed the path's largest.", "clusters": "A value “on a cluster” is the slab's in ωB97M-V, plus the named method's less ωB97M-V's on H3BClF3O3Si, which is cut from each structure around the reacting atoms, with H on its 3 cut bonds. A gas is its own cluster. Those runs are the DFT code's, all-electron and scalar-relativistic, with the functionals in x2c-TZVPPall with added diffuse functions, and with no counterpoise correction. CCSD(T) is on restricted Hartree–Fock orbitals, with a frozen core and frozen natural orbitals, in x2c-TZVPPall, and MP2 adds the step to x2c-QZVPPall with diffuse functions, without extrapolating. Whatever the cluster leaves out, such as most of a molecule's binding by dispersion, stays the hybrid's. As a test of the cut, the change from r²SCAN+rVV10 to ωB97M-V in the barrier differs by 0.03 eV between cluster and slab, or 2% of that value.", "zero_point_terms": "They are harmonic, from the vibrations of 9 atoms at and around the reacting bonds, with all the others held.", "warnings": "The optimiser's points go through the program's interface for dynamics, which can warn of a trajectory's energy whenever the search jumps to an unrelated structure. A real change of electronic state at a given structure shows against its single point, and is then listed as a doubt."}, "known_errors": ["This sort missed our check against the temperatures at which chlorosilanes begin to exchange Cl for F on fluoride powders, which tests only an order. Over 14 cases, the path's highest point over the free reagent in r²SCAN+rVV10 put 16 of 22 like pairs (73%) in the measured order, where the mark was 75% and chance gives 50%. No other reagent or sort of surface was tested. Si(CH₃)₄, which doesn't react, lay above SiCl₄ on 5 of the 5 fluorides that have both values, where the mark was 5 of 6. No single step's measured barrier was found.", "A search with twice the effort and another seed led DFT to a highest saddle or a product over 0.1 eV lower in 8 of 28 repeated cases (by up to 1.19 eV), and to another sort of outcome in 3. On bare oxides alone, it found a lower one in 4 of 7. A finer k-mesh changed 14 cases' energies by 0.003 eV on average (0.4% of their mean size), and by at most 0.01.", "Molecules and crystals passed our check of the changes between like cases, against measured or tabulated enthalpies, which include the vibrations that these energies lack. r²SCAN+rVV10's mean errors, with their shares of the enthalpies' mean size, were 0.17 eV (5%) for 19 sublimations of halides, 0.10 eV (9%) for 13 gaseous dimers and adducts, 0.31 eV (33%) for 9 gas reactions that each exchange two to four F for Cl (half of it from InF₃ alone) and 0.33 eV (35%) for 4 reactions that form gaseous acetylacetonates. In the first two groups its values mostly lie above the enthalpies. On r²SCAN+rVV10's structures the four shares were 4, 8, 50 and 52% in HSE06-D3(BJ); 11, 10, 39 and 46% in rev-vdW-DF2; 43, 42, 41 and 53% in RPBE; 4, 5, 35 and 24% in ωB97M-V.", "Energies are electronic ones, extrapolated to no smearing, with no zero-point, thermal or entropy terms and no spin–orbit coupling. They hold for this slab and coverage, and the slab's size wasn't varied for this case."], "reacting_bonds": {"site_and_mechanism": "B goes to a terminal F of the same Si atom", "bonds_to_form": ["Cl108–Si82", "B105–F102"], "bonds_to_break": ["B105–Cl108"], "bonds_free_to_break_or_stay": ["F102–Si82"]}, "outcome": "One saddle was found on the path.", "values": [{"quantity": "barrier", "definition": "The energy of the saddle less that of the adsorbed complex. The path itself starts 0.04 eV above the latter, and no barrier between those two was calculated.", "eV": {"r²SCAN+rVV10": 1.28, "CCSD(T) on a cluster": 1.47, "HSE06-D3(BJ)": 1.29, "rev-vdW-DF2": 1.24, "RPBE": 1.41, "ωB97M-V": 1.31}, "agreement": "The slab's 4 methods with dispersion span 0.07 eV, or 5% of r²SCAN+rVV10's value.", "zero_point_term_to_add_eV": {"r²SCAN+rVV10": -0.01}}, {"quantity": "saddle's energy from the gas", "definition": "The energy of the saddle less that of the reactants apart. It's negative where the saddle lies below the gas's level.", "eV": {"r²SCAN+rVV10": 0.97, "CCSD(T) on a cluster": 1.17, "HSE06-D3(BJ)": 1.02, "rev-vdW-DF2": 1.02, "RPBE": 1.57, "ωB97M-V": 1.01}, "agreement": "The slab's 4 methods with dispersion agree on the sign, and span 0.05 eV, or 5% of r²SCAN+rVV10's value. RPBE, without dispersion, has the same sign as r²SCAN+rVV10.", "zero_point_term_to_add_eV": {"r²SCAN+rVV10": 0.01}}, {"quantity": "reverse barrier", "definition": "The energy of the saddle less that of the path's end.", "eV": {"r²SCAN+rVV10": 1.37, "CCSD(T) on a cluster": 1.54, "HSE06-D3(BJ)": 1.42, "rev-vdW-DF2": 1.33, "RPBE": 1.46, "ωB97M-V": 1.42}, "agreement": "The slab's 4 methods with dispersion span 0.09 eV, or 7% of r²SCAN+rVV10's value.", "zero_point_term_to_add_eV": {"r²SCAN+rVV10": -0.01}}, {"quantity": "largest rise", "definition": "Each method's own largest rise from one state to a later one, between the reactants and the products, among the states that it calculated. In r²SCAN+rVV10 it's from the adsorbed complex to the saddle.", "eV": {"r²SCAN+rVV10": 1.28, "CCSD(T) on a cluster": 1.47, "HSE06-D3(BJ)": 1.29, "rev-vdW-DF2": 1.24, "RPBE": 1.57, "ωB97M-V": 1.31}, "agreement": "The slab's 4 methods with dispersion span 0.07 eV, or 5% of r²SCAN+rVV10's value.", "zero_point_term_to_add_eV": {"r²SCAN+rVV10": -0.01}}, {"quantity": "adsorption energy", "definition": "The energy of the adsorbed complex less that of the reactants apart. It's negative where the gas binds, before it reacts. Only places near the reacting sites were searched.", "eV": {"r²SCAN+rVV10": -0.31, "CCSD(T) on a cluster": -0.3, "HSE06-D3(BJ)": -0.27, "rev-vdW-DF2": -0.22, "RPBE": 0.16, "ωB97M-V": -0.3}, "agreement": "The slab's 4 methods with dispersion agree on the sign, and span 0.09 eV, or 29% of r²SCAN+rVV10's value. RPBE, without dispersion, has the opposite sign to r²SCAN+rVV10.", "zero_point_term_to_add_eV": {"r²SCAN+rVV10": 0.02}}, {"quantity": "reaction energy", "definition": "The energy of the products apart less that of the reactants apart. It's negative where the step releases energy. The surface after was relaxed from this path's end, and may not be in its lowest form.", "eV": {"r²SCAN+rVV10": -0.1, "CCSD(T) on a cluster": -0.11, "HSE06-D3(BJ)": -0.19, "rev-vdW-DF2": -0.11, "RPBE": -0.03, "ωB97M-V": -0.14}, "agreement": "The slab's 4 methods with dispersion agree on the sign, and span 0.09 eV.", "zero_point_term_to_add_eV": {"r²SCAN+rVV10": 0.0}}, {"quantity": "reaction energy before anything leaves", "definition": "The energy of the path's end less that of the reactants apart.", "eV": {"r²SCAN+rVV10": -0.4, "CCSD(T) on a cluster": -0.37, "HSE06-D3(BJ)": -0.4, "rev-vdW-DF2": -0.32, "RPBE": 0.11, "ωB97M-V": -0.41}, "agreement": "The slab's 4 methods with dispersion agree on the sign, and span 0.09 eV, or 22% of r²SCAN+rVV10's value. RPBE, without dispersion, has the opposite sign to r²SCAN+rVV10.", "zero_point_term_to_add_eV": {"r²SCAN+rVV10": 0.02}}, {"quantity": "desorption energy of what leaves", "definition": "The energy of the products apart less that of the path's end. It includes the surface's relaxation afterwards, and no barrier to it was searched for.", "eV": {"r²SCAN+rVV10": 0.3, "CCSD(T) on a cluster": 0.25, "HSE06-D3(BJ)": 0.22, "rev-vdW-DF2": 0.2, "RPBE": -0.15, "ωB97M-V": 0.27}, "agreement": "The slab's 4 methods with dispersion agree on the sign, and span 0.10 eV, or 33% of r²SCAN+rVV10's value. RPBE, without dispersion, has the opposite sign to r²SCAN+rVV10.", "zero_point_term_to_add_eV": {"r²SCAN+rVV10": -0.02}}], "rate_constants": {"about": "log₁₀ of rates in s⁻¹ over one saddle at one site, by harmonic transition-state theory. Each takes its method's energies, and r²SCAN+rVV10's quantum vibrations of the atoms that the zero-point terms cover, with those under 50 cm⁻¹ raised to that. The spread is that of the methods with dispersion. It isn't the whole error, since tunnelling, other paths, anharmonic motion and the other atoms' entropy are left out. None is given where a barrier is too low for the theory, or from a molecule that the method binds by under 3kT. They haven't been checked against measurements, and aren't rates of growth or etching.", "tables": [{"of": "From the gas over the saddle. It's for a free site and an ideal gas at 1 Torr, and holds while adsorbed molecules mostly desorb again. None is given where they would mostly fill the site.", "rates": [{"celsius": 150, "log10_per_second": {"r²SCAN+rVV10": -11.5, "CCSD(T) on a cluster": -13.9, "HSE06-D3(BJ)": -12.1, "rev-vdW-DF2": -12.1, "RPBE": -18.7, "ωB97M-V": -12.0}, "spread_in_decades": 2.4}, {"celsius": 250, "log10_per_second": {"r²SCAN+rVV10": -9.1, "CCSD(T) on a cluster": -11.1, "HSE06-D3(BJ)": -9.6, "rev-vdW-DF2": -9.6, "RPBE": -15.0, "ωB97M-V": -9.6}, "spread_in_decades": 2.0}, {"celsius": 350, "log10_per_second": {"r²SCAN+rVV10": -7.5, "CCSD(T) on a cluster": -9.2, "HSE06-D3(BJ)": -7.9, "rev-vdW-DF2": -7.9, "RPBE": -12.4, "ωB97M-V": -7.9}, "spread_in_decades": 1.7}]}, {"of": "From the adsorbed complex over the saddle. The molecule can desorb instead, so this doesn't rank gases by how readily they react.", "rates": [{"celsius": 150, "log10_per_second": {"r²SCAN+rVV10": -4.0, "CCSD(T) on a cluster": -6.2, "HSE06-D3(BJ)": -4.1, "rev-vdW-DF2": -3.5, "RPBE": null, "ωB97M-V": -4.4}, "spread_in_decades": 2.7}, {"celsius": 250, "log10_per_second": {"r²SCAN+rVV10": -1.1, "CCSD(T) on a cluster": -2.9, "HSE06-D3(BJ)": -1.2, "rev-vdW-DF2": -0.7, "RPBE": null, "ωB97M-V": -1.4}, "spread_in_decades": 2.2}, {"celsius": 350, "log10_per_second": {"r²SCAN+rVV10": 0.8, "CCSD(T) on a cluster": -0.7, "HSE06-D3(BJ)": 0.8, "rev-vdW-DF2": 1.2, "RPBE": null, "ωB97M-V": 0.6}, "spread_in_decades": 1.9}]}, {"of": "Backwards from the path's end over the saddle. The molecule can desorb instead, so this doesn't rank gases by how readily they react.", "rates": [{"celsius": 150, "log10_per_second": {"r²SCAN+rVV10": -5.3, "CCSD(T) on a cluster": -7.3, "HSE06-D3(BJ)": -5.9, "rev-vdW-DF2": -4.9, "RPBE": null, "ωB97M-V": -5.9}, "spread_in_decades": 2.4}, {"celsius": 250, "log10_per_second": {"r²SCAN+rVV10": -2.3, "CCSD(T) on a cluster": -3.9, "HSE06-D3(BJ)": -2.7, "rev-vdW-DF2": -1.9, "RPBE": null, "ωB97M-V": -2.7}, "spread_in_decades": 2.0}, {"celsius": 350, "log10_per_second": {"r²SCAN+rVV10": -0.2, "CCSD(T) on a cluster": -1.5, "HSE06-D3(BJ)": -0.6, "rev-vdW-DF2": 0.1, "RPBE": null, "ωB97M-V": -0.6}, "spread_in_decades": 1.6}]}]}, "states": {"about": "All of these are r²SCAN+rVV10's, unless a key names another method. An atom's number is its place in the cell, and a bonded neighbour is any atom within about 1.3 times the sum of the covalent radii, which at a saddle can be a mere contact. Energies count from the surface before the step, with any arriving gas far away. An imaginary wavenumber is from DFT's curvature along a direction that the optimiser's model gave, so its size is a lower limit. Stiff vibrations are the harmonic ones above 1300 cm⁻¹, of the atoms around the reacting bonds alone. A slab's gap and edges are those of the whole thin slab at its k-points, surface states and underside included, so they aren't the material's own. Where a molecule has no bound empty level, its LUMO is a state of its box. The dipole is the whole cell's, and is positive where its positive end is on top.", "in_order": [{"state": "the surface before the step", "is": "a minimum", "lengths_Å": {"F102–Si82": 1.57}, "bonded_neighbours_Å": {"Si82": "F102 1.57, O86 1.61, O80 1.61, O58 1.62", "F102": "Si82 1.57"}, "bader_charges_e": {"Si82": 3.37, "F102": -0.86}, "gap_eV": {"r²SCAN+rVV10": 7.07, "HSE06-D3(BJ)": 8.23}, "band_edges_from_the_vacuum_eV": {"r²SCAN+rVV10": {"highest_filled": -9.39, "lowest_empty": -2.32}, "HSE06-D3(BJ)": {"highest_filled": -10.29, "lowest_empty": -2.06}}, "dipole_e_Å": -1.07}, {"state": "the arriving gas", "is": "a molecule of BClF₂", "lengths_Å": {"B105–Cl108": 1.74}, "stiff_vibrations_per_cm": [1434], "bonded_neighbours_Å": {"B105": "F107 1.31, F106 1.31, Cl108 1.74", "Cl108": "B105 1.74"}, "bader_charges_e": {"B105": 2.4, "Cl108": -0.72}, "homo_lumo_gap_eV": {"r²SCAN+rVV10": 7.86, "HSE06-D3(BJ)": 8.82}}, {"state": "the adsorbed complex", "is": "a minimum off the path, the lowest that was found with the gas whole, which may lie at another site", "energy_eV": -0.31, "lengths_Å": {"B105–Cl108": 1.74, "B105–F99": 2.71, "F106–Si75": 3.28}, "stiff_vibrations_per_cm": [1421], "bonded_neighbours_Å": {"Si75": "F99 1.58, O72 1.60, O66 1.61, O51 1.61", "F99": "Si75 1.58", "B105": "F107 1.31, F106 1.32, Cl108 1.74", "F106": "B105 1.32", "Cl108": "B105 1.74"}, "bader_charges_e": {"Si75": 3.37, "F99": -0.87, "B105": 2.4, "F106": -0.85, "Cl108": -0.72, "sum over the atoms from the gas": 0.0}, "gap_eV": {"r²SCAN+rVV10": 6.63, "HSE06-D3(BJ)": 7.64}, "dipole_e_Å": -1.05}, {"state": "the path's start", "is": "a minimum", "energy_eV": -0.28, "lengths_Å": {"Cl108–Si82": 3.63, "B105–F102": 2.78, "B105–Cl108": 1.75, "F102–Si82": 1.57}}, {"state": "the saddle", "is": "a saddle", "energy_eV": 0.97, "lengths_Å": {"Cl108–Si82": 2.31, "B105–F102": 1.52, "B105–Cl108": 1.98, "F102–Si82": 1.87}, "angles_deg": {"B105–Cl108–Si82": 82, "F102–Si82–Cl108": 73, "Cl108–B105–F102": 91, "Si82–F102–B105": 113}, "imaginary_wavenumber_per_cm": 110, "stiff_vibrations_per_cm": [1411], "bonded_neighbours_Å": {"Si82": "O86 1.61, O80 1.63, O58 1.64, F102 1.87, Cl108 2.31", "F102": "B105 1.52, Si82 1.87", "B105": "F107 1.32, F106 1.32, F102 1.52, Cl108 1.98", "Cl108": "B105 1.98, Si82 2.31"}, "bader_charges_e": {"Si82": 3.31, "F102": -0.88, "B105": 2.44, "Cl108": -0.69}, "gap_eV": {"r²SCAN+rVV10": 6.83, "HSE06-D3(BJ)": 7.94}, "dipole_e_Å": -1.07}, {"state": "the path's end", "is": "a minimum", "energy_eV": -0.4, "lengths_Å": {"Cl108–Si82": 2.02, "B105–F102": 1.32, "B105–Cl108": 3.43, "F102–Si82": 3.93}, "stiff_vibrations_per_cm": [1434, 1471], "bonded_neighbours_Å": {"Si82": "O86 1.61, O80 1.61, O58 1.62, Cl108 2.02", "F102": "B105 1.32", "B105": "F107 1.31, F106 1.31, F102 1.32", "Cl108": "Si82 2.02"}, "bader_charges_e": {"Si82": 3.3, "F102": -0.85, "B105": 2.51, "Cl108": -0.77}, "gap_eV": {"r²SCAN+rVV10": 6.94, "HSE06-D3(BJ)": 7.95}, "dipole_e_Å": -0.99}, {"state": "the surface after the step", "is": "a minimum", "lengths_Å": {"Cl108–Si82": 2.01}, "bonded_neighbours_Å": {"Si82": "O86 1.61, O80 1.61, O58 1.62, Cl108 2.01", "Cl108": "Si82 2.01"}, "bader_charges_e": {"Si82": 3.3, "Cl108": -0.77}, "gap_eV": {"r²SCAN+rVV10": 6.82, "HSE06-D3(BJ)": 7.82}, "band_edges_from_the_vacuum_eV": {"r²SCAN+rVV10": {"highest_filled": -9.06, "lowest_empty": -2.23}, "HSE06-D3(BJ)": {"highest_filled": -9.79, "lowest_empty": -1.97}}, "dipole_e_Å": -0.99}, {"state": "the leaving gas", "is": "a molecule of BF₃", "lengths_Å": {"B105–F102": 1.31}, "stiff_vibrations_per_cm": [1461, 1462], "bonded_neighbours_Å": {"F102": "B105 1.31", "B105": "F106 1.31, F102 1.31, F107 1.31"}, "bader_charges_e": {"F102": -0.83, "B105": 2.51}, "homo_lumo_gap_eV": {"r²SCAN+rVV10": 10.21, "HSE06-D3(BJ)": 11.24}}]}, "structures": {"about": "Positions in Å of the reacting groups and the atoms that hold them, with the vacuum along +z. The minima and saddles are r²SCAN+rVV10's. The slab is periodic in its plane, so two bonded atoms may be printed a cell apart.", "the path's start": "O58 3.65 1.49 11.76; O80 2.20 3.57 12.37; Si82 3.51 2.72 12.79; O86 4.82 3.64 12.81; F102 3.31 2.18 14.26; B105 3.94 4.15 16.12; F106 5.20 3.89 15.86; F107 3.32 3.50 17.07; Cl108 3.10 5.39 15.22", "the saddle": "O58 3.67 1.52 11.81; O80 2.28 3.52 12.33; Si82 3.57 2.72 12.92; O86 4.87 3.65 12.87; F102 4.25 1.48 14.14; B105 3.96 1.84 15.58; F106 5.06 2.33 16.14; F107 3.29 0.87 16.17; Cl108 2.75 3.29 15.00", "the path's end": "O58 3.67 1.53 11.72; O80 2.20 3.57 12.39; Si82 3.51 2.72 12.80; O86 4.80 3.68 12.82; F102 6.99 2.36 14.60; B105 6.42 3.12 15.52; F106 6.20 4.39 15.27; F107 6.09 2.60 16.68; Cl108 3.30 1.97 14.66"}, "run_times": ["search for a molecule's low forms with the learned potential OrbMol-v2, 2 runs (4 atoms): 12 to 14 s each on 8 vCPUs (AMD EPYC).", "search for the step's paths with the learned potential PET-MAD and D3(BJ) (108 atoms): 2,379 s on 16 vCPUs (AMD EPYC).", "r²SCAN+rVV10 relaxation, with the learned potential PET-MAD choosing the steps, 7 runs (104 to 108 atoms): 35 to 120 s each on 16 vCPUs (AMD EPYC, Intel Xeon).", "r²SCAN+rVV10 single point, with a search for lower electronic states, 10 runs (104 to 108 atoms): 45 to 135 s each on 16 vCPUs (AMD EPYC, Intel Xeon).", "r²SCAN+rVV10 relaxation of a molecule in the DFT code, with the learned potential PET-MAD choosing the steps, 3 runs (4 atoms): 28 to 54 s each on 8 vCPUs (Intel Xeon).", "r²SCAN+rVV10 single point of a molecule in the DFT code, with a search for lower electronic states, 5 runs (4 atoms): 19 to 51 s each on 8 vCPUs (AMD EPYC, AMD EPYC 9755, Intel Xeon).", "r²SCAN+rVV10 search for saddles and their ends in the DFT code, with the learned potential PET-MAD choosing the steps (108 atoms): 593 s on 16 vCPUs (AMD EPYC).", "rev-vdW-DF2 single point of a molecule in the DFT code, with a search for lower electronic states, 4 runs (4 atoms): 14 to 38 s each on 8 vCPUs (AMD EPYC, Intel Xeon).", "RPBE single point of a molecule in the DFT code, with a search for lower electronic states, 4 runs (4 atoms): 9 to 30 s each on 8 vCPUs (AMD EPYC, AMD EPYC 9755, Intel Xeon).", "HSE06-D3(BJ) single point of a molecule in the DFT code, with a search for lower electronic states, 4 runs (4 atoms): 17 to 87 s each on 8 vCPUs (AMD EPYC, AMD EPYC 9755, Intel Xeon).", "ωB97M-V single point of a molecule in the DFT code, with a search for lower electronic states, 4 runs (4 atoms): 50 to 199 s each on 8 vCPUs (AMD EPYC, Intel Xeon).", "rev-vdW-DF2 single point, with a search for lower electronic states, 3 runs (104 atoms): 32 to 58 s each on 16 vCPUs (AMD EPYC).", "RPBE single point, with a search for lower electronic states, 3 runs (104 atoms): 19 to 37 s each on 16 vCPUs (AMD EPYC).", "HSE06-D3(BJ) single point, with a search for lower electronic states, 2 runs (104 atoms): 16 to 18 s each on one H200.", "ωB97M-V single point, with a search for lower electronic states, 2 runs (104 atoms): 29 to 30 s each on one H200.", "rev-vdW-DF2 single points on 4 structures in the DFT code, with a search for lower electronic states (108 atoms): 544 s on 16 vCPUs (Intel Xeon).", "RPBE single points on 4 structures in the DFT code, with a search for lower electronic states (108 atoms): 238 s on 16 vCPUs (Intel Xeon).", "HSE06-D3(BJ) single points on 4 structures in the DFT code, with a search for lower electronic states (108 atoms): 55 s on one H100.", "ωB97M-V single points on 4 structures in the DFT code, with a search for lower electronic states (108 atoms): 125 s on one H100.", "r²SCAN+rVV10 force constants by finite differences in the DFT code, 5 runs (104 to 108 atoms): 197 to 918 s each on 16 vCPUs (AMD EPYC, Intel Xeon).", "r²SCAN+rVV10 force constants by finite differences in the DFT code, 2 runs (4 atoms): 76 to 145 s each on 8 vCPUs (AMD EPYC, Intel Xeon).", "search for bound states with the learned potential PET-MAD and D3(BJ) (108 atoms): 228 s on 16 vCPUs (Intel Xeon).", "HSE06-D3(BJ) single point, with a search for lower electronic states (104 atoms): 127 s on 16 vCPUs (AMD EPYC).", "ωB97M-V single point, with a search for lower electronic states (104 atoms): 360 s on 16 vCPUs (AMD EPYC).", "search for low forms with the learned potential PET-MAD and D3(BJ) (104 atoms): 664 s on 16 vCPUs (AMD EPYC).", "r²SCAN+rVV10 relaxation of a molecule in the DFT code, with the learned potential OrbMol-v2 choosing the steps, 2 runs (4 atoms): 15 to 43 s each on 16 vCPUs (AMD EPYC, Intel Xeon).", "single points of a molecule or a capped cluster in HSE06-D3(BJ), ωB97M-V, r²SCAN+rVV10, in a triple-zeta basis, in the DFT code, 7 runs (4 to 12 atoms): 5 to 13 s each on 8 vCPUs (AMD EPYC, Intel Xeon).", "CCSD(T) of a molecule or a capped cluster in a triple-zeta basis, with MP2 in a quadruple-zeta one, in the DFT code, 4 runs (4 to 8 atoms): 9 to 23 s each on 8 vCPUs (AMD EPYC, Intel Xeon).", "CCSD(T) of a molecule or a capped cluster in a triple-zeta basis, with MP2 in a quadruple-zeta one, in the DFT code, 3 runs (12 atoms): 42 to 65 s each on 16 vCPUs (AMD EPYC, Intel Xeon)."]}